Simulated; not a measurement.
{"series": "infrared bands: dissociative adsorption, as the site's atoms change (reaction: Ge₂H₆(g) → GeH₃* + GeH₃*; crystal: Si; face: (001)-2×1; cover of the other sites: H; site: neighbouring atoms of two dimers in one row)", "what_changes": "the site's atoms", "about": "These values are gathered from the members' own records, and the series may have further members that aren't given here. A pair of members is compared in the methods that have both. The methods disagree on it if two put it in opposite orders, each by more than any stated margin, and it's otherwise too close to tell if one is within that margin. Signs are counted likewise. A percentage is null where the mean size is within the margin. Agreement between methods doesn't show that they're right.", "quantities": [{"quantity": "the harmonic wavenumber of the mean M–H stretch of MH₃, after the step, in cm⁻¹", "methods_and_checks": ["Plane-wave PAW DFT on slabs in VASP 6.6.1, with each method's force constants at its own minimum, for the atoms around the named group alone. In the quantity's name, M stands for an added group's central atom, A for one of the face's own atoms other than C, N, O or a chalcogen, and Hal for a halogen. A mean is over r²SCAN+rVV10's modes of that motion, by our code's assignment, whatever their phase or intensity, so neither it nor a highest mode need be where a member's band peaks. The other methods' modes are matched to those. Anharmonicity, which these values lack, lowers a stretch of H by about 4%, or more if it's hydrogen-bonded. Against 31 measured bands of groups on semiconductors, r²SCAN+rVV10's wavenumbers (with anharmonicity for stretches of H, and otherwise harmonic) are a median 0.6% off, or 12 cm⁻¹, with 12 too high. 30 are within 6%, and the worst is 7% off. Of 23 differences of 20 cm⁻¹ or more between like bands, 23 have the right sign, and their median error is 30%. That passed our marks, which were a median of 2.5%, nine in ten within 6%, four signs in five, and differences to 50%."], "members": [{"member": "at neighbouring atoms of two dimers in one row (bare Ge and bare Ge)", "note": "Here it's the mean Ge–H stretch of GeH₃ on Ge.", "r²SCAN+rVV10": 2136.0, "rev-vdW-DF2": 2055.0, "PBEsol": 2074.0}, {"member": "at neighbouring atoms of two dimers in one row (bare Si and bare Ge)", "note": "Here it mixes the Ge–H stretch of GeH₃ on Ge (50%) and the Ge–H stretch of GeH₃ on Si (50%).", "r²SCAN+rVV10": 2137.0, "rev-vdW-DF2": 2056.0, "PBEsol": 2074.0}], "agreement": {"margin": 10.0, "all methods": {"on_each_member's_sign": {"agree": 2, "disagree": 0}, "on_each_pair's_order": {"agree": 0, "disagree": 0, "too_close_to_tell": 1}}, "rev-vdW-DF2 against r²SCAN+rVV10": {"on_each_member's_sign": {"agree": 2, "disagree": 0}, "on_each_pair's_order": {"agree": 0, "disagree": 0, "too_close_to_tell": 1}, "mean_difference": -81.0, "mean_absolute_difference_as_percent_of_the_mean_size": 3.8, "mean_absolute_difference_in_changes_between_members_as_percent_of_their_mean_size": null}, "PBEsol against r²SCAN+rVV10": {"on_each_member's_sign": {"agree": 2, "disagree": 0}, "on_each_pair's_order": {"agree": 0, "disagree": 0, "too_close_to_tell": 1}, "mean_difference": -62.5, "mean_absolute_difference_as_percent_of_the_mean_size": 2.9, "mean_absolute_difference_in_changes_between_members_as_percent_of_their_mean_size": null}}}, {"quantity": "the harmonic wavenumber of the mean umbrella of MH₃, after the step, in cm⁻¹", "methods_and_checks": ["Plane-wave PAW DFT on slabs in VASP 6.6.1, with each method's force constants at its own minimum, for the atoms around the named group alone. In the quantity's name, M stands for an added group's central atom, A for one of the face's own atoms other than C, N, O or a chalcogen, and Hal for a halogen. A mean is over r²SCAN+rVV10's modes of that motion, by our code's assignment, whatever their phase or intensity, so neither it nor a highest mode need be where a member's band peaks. The other methods' modes are matched to those. Anharmonicity, which these values lack, lowers a stretch of H by about 4%, or more if it's hydrogen-bonded. Against 31 measured bands of groups on semiconductors, r²SCAN+rVV10's wavenumbers (with anharmonicity for stretches of H, and otherwise harmonic) are a median 0.6% off, or 12 cm⁻¹, with 12 too high. 30 are within 6%, and the worst is 7% off. Of 23 differences of 20 cm⁻¹ or more between like bands, 23 have the right sign, and their median error is 30%. That passed our marks, which were a median of 2.5%, nine in ten within 6%, four signs in five, and differences to 50%."], "members": [{"member": "at neighbouring atoms of two dimers in one row (bare Ge and bare Ge)", "note": "Here it's the mean umbrella of GeH₃ on Ge.", "r²SCAN+rVV10": 768.0, "rev-vdW-DF2": 742.0, "PBEsol": 731.0}, {"member": "at neighbouring atoms of two dimers in one row (bare Si and bare Ge)", "note": "Here it mixes the umbrella of GeH₃ on Si (50%) and the umbrella of GeH₃ on Ge (50%).", "r²SCAN+rVV10": 771.0, "rev-vdW-DF2": 745.0, "PBEsol": 734.0}], "agreement": {"margin": 10.0, "all methods": {"on_each_member's_sign": {"agree": 2, "disagree": 0}, "on_each_pair's_order": {"agree": 0, "disagree": 0, "too_close_to_tell": 1}}, "rev-vdW-DF2 against r²SCAN+rVV10": {"on_each_member's_sign": {"agree": 2, "disagree": 0}, "on_each_pair's_order": {"agree": 0, "disagree": 0, "too_close_to_tell": 1}, "mean_difference": -26.0, "mean_absolute_difference_as_percent_of_the_mean_size": 3.4, "mean_absolute_difference_in_changes_between_members_as_percent_of_their_mean_size": null}, "PBEsol against r²SCAN+rVV10": {"on_each_member's_sign": {"agree": 2, "disagree": 0}, "on_each_pair's_order": {"agree": 0, "disagree": 0, "too_close_to_tell": 1}, "mean_difference": -37.0, "mean_absolute_difference_as_percent_of_the_mean_size": 4.8, "mean_absolute_difference_in_changes_between_members_as_percent_of_their_mean_size": null}}}]}